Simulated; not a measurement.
{"material": "amorphous SiO₂/largely crystalline HfO₂ with an oxide layer of 75% Mg and 25% Y", "family": "dipole layers between amorphous silica and largely crystalline hafnia", "design": {"dopant": "Mg", "codopant": "Y", "share": 25}, "added_cations_1e14_per_cm2": {"Mg": 5.44, "Y": 1.81}, "method": "Learned potentials made this structure. NEP89 quenched the two films, and PET-MAD relaxed them, and then, with every mass set to 25 u, melted the middle of the stack at 5000 K, held it at 3200 K for 4.5 ps, cooled it to 1400 K in 9 ps and then to 100 K, and relaxed it. r²SCAN at 500 eV (PAW, Γ point, dipole correction) then relaxed it for up to 12 steps, towards 0.12 eV/Å. Atoms tagged 0 stayed where the potentials put them, and those tagged 2 moved as one body. The undoped stacks' and crystalline oxides' values were calculated beforehand in the DFT code, with the same PAW files. A threshold shift is the vacuum step of a blank, which is the same stack with a layer of HfO₂, less this stack's.", "check_against_measurements": "This method missed its check: for six elements, differences between mean shifts were 0.32 V off, where 0.25 was allowed and predicting no change gives 0.44. That supports a large change's direction, and not its size. The other quantities are unchecked. Measured with Y alone, in other stacks: −0.14 V for 0.1 nm of its oxide, and −0.22 V for 0.7 nm (Zheng et al., IEEE Transactions on Electron Devices, 2022).", "limits": "There is no silicon channel, gate metal or fixed charge, and the layer was put at the interface by hand. The potentials have no explicit long-range electrostatics. PET-MAD's energies favour large dipoles more than r²SCAN's do, so it probably exaggerates differences between layers. The slab's free faces can set its gap. The melt's height is fixed by an assumed volume for each oxide, which the added thickness mostly repeats.", "note": "This is one small glass. Its step scatters from glass to glass by 0.6 to 1.2 V, depending on the layer, so only the mean of many is a prediction. A state's shares are as the DFT code divides it among the atoms, and another division would give other shares.", "zero_of_the_shifts": "The blank only adds HfO₂ to HfO₂, which should shift nothing, yet its vacuum step lies 0.26 ± 0.05 V from that of the stack with no layer, for an unknown cause. So the zero of these shifts is unsure by about that much, and those from the blank were mostly more negative than the measured ones.", "threshold_shift_of_all_cells_V": {"mean": -0.3, "standard_error": 0.068, "cells": 128, "mean_from_the_stack_with_no_layer": -0.035}, "r2SCAN": {"vacuum_step_hafnia_less_silica_eV": -0.508, "slab_gap_eV": 4.304, "highest_filled_state_shares": {"O": 0.95, "Si": 0.0, "Hf": 0.05, "Mg": 0.0, "Y": 0.0}, "lowest_empty_state_shares": {"O": 0.54, "Si": 0.04, "Hf": 0.31, "Mg": 0.08, "Y": 0.02}, "threshold_shift_V": -1.42, "largest_force_left_eV_per_angstrom": 0.09, "dopants": {"Mg": {"effective_coordination_number": 3.88, "oxygen_bond_angstrom": 2.002, "share_of_its_oxygens_on_Si": 0.43, "share_of_its_oxygens_on_Hf": 0.76}, "Y": {"effective_coordination_number": 5.19, "oxygen_bond_angstrom": 2.243, "share_of_its_oxygens_on_Si": 0.42, "share_of_its_oxygens_on_Hf": 0.58}}, "Si_O_Si_bridges": 40, "oxygens_on_one_Si": 16, "O_O_bonds": 0}, "structure_from_the_learned_potentials": {"cell_angstrom": [10.5, 10.5, 28.0], "elements": "O O O O Si O O Si Si Si O O Si O O O O Si Si O O O O O Si Si O Si O O O O O Si Si Si O Si Si Si Si O O O O O O Si O O O O O O O O O O Si Si Si O O Si O O Si O O O Si O O O O O Hf O O Hf O O O O Hf O O O O O O O Hf O Hf O Hf O O Hf O O Hf Hf Hf Hf O Hf Hf O O Hf O O Hf O O O O O O Hf Hf O Hf O O O O O Hf Hf Hf O O Hf O Hf O O Hf O O O Mg O Y O O Mg Mg Mg O Y Mg O O O O Mg O", "tags": "10110100000110001001000101100101011111111000110110010101111011101001000121111222212212211111221112221112111221121212212121112112121222221221122211111111111111111", "positions_angstrom": [[2.426, 6.401, 10.574], [8.428, 9.501, 7.441], [1.209, 2.586, 9.666], [8.146, 6.71, 11.276], [6.46, 1.243, 5.965], [5.742, 7.8, 11.807], [7.334, 5.438, 5.682], [0.918, 10.482, 6.479], [5.293, 10.36, 8.21], [8.407, 6.592, 6.14], [3.147, 2.494, 6.048], [5.883, 0.06, 14.636], [7.295, 8.055, 11.231], [2.041, 4.934, 6.018], [6.105, 4.55, 7.932], [6.341, 0.931, 7.557], [5.204, 0.085, 9.826], [0.314, 2.493, 8.292], [7.405, 8.448, 8.137], [2.021, 9.999, 9.975], [0.814, 1.424, 7.201], [8.409, 8.034, 5.31], [5.873, 8.886, 7.748], [4.809, 5.318, 10.071], [0.693, 5.272, 6.886], [0.32, 6.079, 14.414], [5.666, 1.525, 11.962], [3.574, 0.929, 6.093], [9.287, 2.164, 8.685], [5.226, 2.718, 9.627], [3.861, 0.274, 7.569], [2.484, 1.403, 11.668], [2.281, 0.068, 5.581], [0.659, 9.46, 9.277], [9.322, 5.742, 11.778], [7.058, 4.709, 16.6], [7.632, 9.376, 12.066], [1.003, 6.482, 9.732], [9.02, 1.246, 10.034], [5.494, 6.87, 13.191], [2.128, 10.327, 11.565], [7.872, 6.982, 7.632], [10.147, 10.115, 5.53], [5.003, 0.852, 5.295], [4.322, 5.852, 12.6], [0.38, 7.972, 9.831], [0.218, 3.897, 7.55], [5.905, 1.496, 10.399], [8.742, 4.339, 12.297], [9.927, 5.966, 6.115], [1.153, 6.205, 8.113], [0.773, 9.782, 12.268], [7.592, 0.254, 5.304], [0.815, 3.249, 12.312], [3.555, 4.084, 8.058], [7.433, 1.219, 10.019], [9.922, 6.525, 13.1], [6.908, 6.664, 13.866], [1.838, 2.812, 11.175], [6.264, 4.364, 6.3], [3.612, 5.422, 11.162], [9.866, 10.358, 9.753], [10.427, 5.572, 10.572], [4.898, 4.13, 8.972], [9.38, 1.505, 11.636], [6.743, 2.852, 5.85], [3.355, 4.049, 6.433], [1.806, 6.613, 14.042], [0.94, 9.397, 7.683], [4.732, 4.597, 5.744], [8.635, 9.6, 5.832], [7.379, 8.516, 9.712], [4.505, 9.352, 20.89], [7.545, 0.694, 16.729], [5.932, 5.083, 17.752], [5.657, 9.045, 18.014], [0.332, 3.27, 16.532], [7.274, 0.606, 22.65], [1.976, 9.35, 20.684], [0.734, 2.352, 22.272], [7.273, 7.608, 22.661], [2.624, 7.613, 16.905], [7.273, 4.101, 22.656], [4.83, 4.106, 22.698], [9.256, 0.412, 15.604], [4.83, 7.6, 22.701], [4.509, 2.354, 20.885], [3.726, 7.38, 19.109], [8.343, 7.559, 19.014], [8.61, 4.194, 19.07], [5.972, 2.42, 17.704], [9.987, 1.992, 17.732], [5.978, 2.353, 22.278], [9.752, 9.352, 20.893], [6.396, 1.998, 15.59], [3.467, 0.668, 19.117], [0.778, 8.578, 16.806], [4.831, 0.605, 22.701], [7.224, 5.861, 20.7], [5.977, 9.352, 22.282], [0.019, 4.492, 14.744], [1.681, 10.188, 17.684], [9.627, 2.864, 13.239], [0.728, 5.853, 22.274], [7.914, 2.32, 18.421], [7.715, 9.312, 18.205], [4.327, 2.164, 15.66], [3.39, 7.603, 21.169], [5.973, 5.854, 22.282], [3.422, 4.323, 18.979], [9.085, 9.511, 14.317], [8.637, 7.604, 21.183], [0.255, 1.786, 14.985], [7.223, 9.354, 20.696], [2.3, 6.002, 18.287], [4.507, 5.855, 20.882], [10.086, 4.106, 22.703], [8.173, 1.834, 14.354], [2.027, 7.606, 22.648], [7.365, 8.437, 16.308], [9.753, 5.856, 20.888], [9.403, 5.943, 18.318], [3.569, 9.376, 18.344], [0.544, 7.208, 18.418], [3.393, 4.104, 21.166], [8.073, 3.373, 16.595], [3.946, 9.939, 16.445], [1.98, 2.355, 20.684], [2.124, 2.555, 17.101], [2.027, 4.1, 22.641], [4.267, 3.583, 17.222], [3.395, 0.603, 21.167], [8.641, 4.105, 21.181], [10.086, 0.604, 22.701], [9.756, 2.356, 20.889], [0.732, 9.35, 22.274], [8.318, 0.51, 19.142], [8.644, 0.604, 21.178], [2.026, 0.601, 22.638], [8.195, 5.872, 16.676], [5.576, 9.014, 15.82], [1.977, 5.859, 20.688], [10.084, 7.601, 22.705], [7.229, 2.359, 20.695], [1.74, 8.556, 13.489], [6.015, 4.116, 15.484], [2.495, 0.834, 15.705], [9.54, 9.545, 17.142], [10.276, 7.065, 15.595], [8.41, 7.592, 14.884], [3.252, 6.582, 15.31], [9.381, 10.091, 12.47], [0.569, 4.826, 17.771], [5.428, 10.057, 12.574], [1.596, 1.46, 18.763], [4.651, 7.733, 14.396], [3.2, 5.148, 16.554], [1.36, 9.526, 15.115], [3.255, 9.541, 12.45], [5.652, 6.256, 19.237], [3.01, 3.926, 11.204]]}, "structure_after_r2SCAN": {"cell_angstrom": [10.5, 10.5, 28.0], "elements": "O O O O Si O O Si Si Si O O Si O O O O Si Si O O O O O Si Si O Si O O O O O Si Si Si O Si Si Si Si O O O O O O Si O O O O O O O O O O Si Si Si O O Si O O Si O O O Si O O O O O Hf O O Hf O O O O Hf O O O O O O O Hf O Hf O Hf O O Hf O O Hf Hf Hf Hf O Hf Hf O O Hf O O Hf O O O O O O Hf Hf O Hf O O O O O Hf Hf Hf O O Hf O Hf O O Hf O O O Mg O Y O O Mg Mg Mg O Y Mg O O O O Mg O", "tags": "10110100000110001001000101100101011111111000110110010101111011101001000121111222212212211111221112221112111221121212212121112112121222221221122211111111111111111", "positions_angstrom": [[2.357, 6.322, 10.597], [8.428, 9.501, 7.441], [1.228, 2.537, 9.642], [8.093, 6.585, 11.122], [6.46, 1.243, 5.965], [5.676, 7.654, 11.7], [7.334, 5.438, 5.682], [0.918, 10.482, 6.479], [5.293, 10.36, 8.21], [8.407, 6.592, 6.14], [3.147, 2.494, 6.048], [5.689, 0.034, 14.31], [7.243, 7.928, 11.185], [2.041, 4.934, 6.018], [6.105, 4.55, 7.932], [6.341, 0.931, 7.557], [5.186, 0.086, 9.825], [0.314, 2.493, 8.292], [7.405, 8.448, 8.137], [1.974, 9.983, 9.954], [0.814, 1.424, 7.201], [8.409, 8.034, 5.31], [5.873, 8.886, 7.748], [4.763, 5.302, 10.073], [0.693, 5.272, 6.886], [0.24, 5.89, 14.288], [5.651, 1.498, 11.943], [3.574, 0.929, 6.093], [9.287, 2.164, 8.685], [5.238, 2.713, 9.601], [3.861, 0.274, 7.569], [2.381, 1.327, 11.717], [2.281, 0.068, 5.581], [0.626, 9.415, 9.263], [9.242, 5.595, 11.646], [6.816, 4.524, 16.332], [7.545, 9.221, 12.072], [0.962, 6.431, 9.722], [9.001, 1.18, 9.974], [5.46, 6.76, 13.125], [2.013, 10.258, 11.553], [7.872, 6.982, 7.632], [10.147, 10.115, 5.53], [5.003, 0.852, 5.295], [4.241, 5.767, 12.597], [0.358, 7.928, 9.829], [0.218, 3.897, 7.55], [5.909, 1.507, 10.393], [8.653, 4.186, 12.125], [9.927, 5.966, 6.115], [1.153, 6.205, 8.113], [0.647, 9.679, 12.189], [7.592, 0.254, 5.304], [0.739, 3.236, 12.242], [3.555, 4.084, 8.058], [7.416, 1.176, 9.98], [9.872, 6.355, 12.963], [6.898, 6.43, 13.678], [1.8, 2.752, 11.17], [6.264, 4.364, 6.3], [3.556, 5.343, 11.162], [9.814, 10.296, 9.657], [10.364, 5.472, 10.451], [4.898, 4.13, 8.972], [9.372, 1.387, 11.567], [6.743, 2.852, 5.85], [3.355, 4.049, 6.433], [1.73, 6.423, 13.942], [0.94, 9.397, 7.683], [4.732, 4.597, 5.744], [8.635, 9.6, 5.832], [7.375, 8.52, 9.707], [4.384, 9.064, 20.657], [7.155, 0.339, 16.405], [5.728, 4.886, 17.506], [5.533, 8.94, 17.862], [0.238, 3.025, 16.31], [7.153, 0.318, 22.416], [1.855, 9.062, 20.451], [0.613, 2.064, 22.039], [7.152, 7.32, 22.428], [2.451, 7.447, 16.802], [7.152, 3.813, 22.423], [4.709, 3.818, 22.465], [9.056, 0.302, 15.527], [4.709, 7.312, 22.468], [4.388, 2.066, 20.652], [3.653, 7.09, 18.885], [8.198, 7.251, 18.813], [8.437, 3.902, 18.826], [5.702, 2.199, 17.465], [9.616, 1.732, 17.24], [5.858, 2.065, 22.045], [9.631, 9.064, 20.66], [6.172, 1.875, 15.277], [3.389, 0.376, 18.894], [0.601, 8.395, 16.658], [4.71, 0.317, 22.468], [7.104, 5.573, 20.468], [5.856, 9.064, 22.049], [-0.091, 4.306, 14.615], [1.529, 10.01, 17.466], [9.537, 2.736, 13.13], [0.607, 5.565, 22.041], [7.622, 2.099, 18.196], [7.583, 9.028, 18.087], [4.11, 1.992, 15.386], [3.269, 7.315, 20.936], [5.852, 5.566, 22.049], [3.248, 4.043, 18.753], [8.978, 9.336, 14.287], [8.516, 7.316, 20.95], [0.153, 1.572, 14.744], [7.102, 9.066, 20.464], [2.128, 5.764, 18.105], [4.386, 5.567, 20.649], [9.965, 3.818, 22.47], [8.065, 1.688, 14.184], [1.906, 7.318, 22.415], [7.206, 8.086, 16.221], [9.632, 5.568, 20.656], [9.242, 5.657, 18.075], [3.467, 9.085, 18.09], [0.369, 6.938, 18.22], [3.272, 3.816, 20.933], [7.709, 3.125, 16.357], [3.809, 9.673, 16.198], [1.859, 2.067, 20.451], [1.984, 2.292, 16.904], [1.906, 3.812, 22.408], [4.049, 3.377, 16.96], [3.274, 0.315, 20.934], [8.52, 3.817, 20.948], [9.966, 0.316, 22.468], [9.635, 2.068, 20.656], [0.611, 9.062, 22.04], [8.131, 0.301, 18.895], [8.523, 0.316, 20.945], [1.906, 0.313, 22.404], [8.048, 5.583, 16.435], [5.634, 9.113, 15.695], [1.856, 5.571, 20.455], [9.963, 7.313, 22.472], [7.108, 2.071, 20.462], [1.593, 8.333, 13.309], [5.748, 3.996, 15.205], [2.351, 0.566, 15.442], [9.353, 9.349, 17.006], [10.149, 6.83, 15.476], [8.295, 7.376, 14.78], [3.213, 6.517, 15.202], [9.262, 9.997, 12.477], [0.411, 4.52, 17.621], [5.292, 9.943, 12.327], [1.638, 1.208, 18.567], [4.713, 7.664, 14.327], [2.988, 4.981, 16.348], [1.247, 9.238, 14.952], [3.128, 9.414, 12.388], [5.512, 5.998, 19.025], [3.004, 3.83, 11.184]]}, "run_times": ["melt and quench of 2 cells with the learned potential PET-MAD, 64 runs (161 atoms): 2,203 to 5,291 s each on 4 vCPUs (AMD EPYC, Intel Xeon).", "r²SCAN relaxation, 128 runs (161 atoms): 107 to 1,640 s each on 16 vCPUs (AMD EPYC, Intel Xeon).", "HSE06 single point, 4 runs (161 atoms): 355 to 599 s each on 16 vCPUs (AMD EPYC)."]}